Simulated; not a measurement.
{"step": "SiHOCH(CH3)2* → CH3CH(CH3)O* + SiH*", "face": "C54-TiSi₂(131)", "about": "Part of a network of reactions for the thermal atomic layer deposition of TiSi2 on itself. The slab was cut from the crystal at rev-vdW-DF2's lattice (a = 4.805, b = 8.267, c = 8.541 Å), and is 7.5 Å thick, with its lowest 50% of atoms held and Si and Ti outermost. In rev-vdW-DF2 its surface energy is 10% above that of the lowest face that was tried, (111), at chemical potentials midway between those of the film's equilibria with its two neighbouring solids. In rev-vdW-DF2's tests of this slab with Cl, CO and an adatom, a finer k-mesh than the energies' moved an energy of adsorption by up to 0.01 eV (0.8%), a wider cell (where the site was the same) by 0.008 eV (0.5%), and more held layers by 0.01 eV (0.7%), where the percentages are of those energies' mean size. By rev-vdW-DF2's static energies this ending would take up more Si even at the film's Si-poor limit, so a lone fragment here binds to a face that would probably be partly covered. The film is taken to be this form of the crystal, though it may grow in another, or be amorphous.", "method": "Plane-wave PAW DFT in our DFT code. rev-vdW-DF2 made the structures and vibrations, from starts that learned potentials proposed, and r²SCAN+rVV10, optB88-vdW and RPBE are single points on those structures. optB88-vdW is close kin to rev-vdW-DF2, so their agreement shows little, and RPBE has no dispersion, so it binds large fragments too weakly. A star marks what is adsorbed. Each fragment is alone in its cell on a clean face, where a film that grows is crowded and rough. Energies are electronic, with no zero-point energy unless they say so. The slab is Ti24Si48, with its lowest 36 atoms held, in a cell of 1.11 nm² by 25 Å, with a dipole correction. Its k-mesh is 2×2 shifted for structures and 3×3 shifted for energies, which are extrapolated from a Gaussian smearing of 0.2 eV. Each energy had a search for lower electronic states. rev-vdW-DF2's also tested for a magnet, and the other methods have spin only where it found one. Wavenumbers are with the slab held still, so by the reduced mass the stretch of a bond to one of its atoms is too low, by up to about half where that atom is much the lighter. Reactants and products are each at their lowest found, and apart, from runs that aren't among those timed here. Atoms count as bonded within 1.22 times the sum of their covalent radii plus 0.1 Å, and hollows of different stacking aren't told apart.", "search": "The learned potential PET-MAD began 18 scans and 40 guesses with the bonds half made, and refined the lowest, which it also tried at 24 other places. Another learned potential climbed from 32 copies of the lowest tops. DFT tried 4 of the lowest paths, and a lower one may exist. Moves between sites and conformers are taken to be faster than the step. One calculator jumped between all these structures, which is the likely cause of any warning on its trajectory's energy.", "known_errors": ["Against 15 barriers of small molecules on Ru, Rh, Ir and NiAl, derived from measurements (three are those of functionals that match molecular beams, one of them RPBE), the mean absolute error was 0.41 eV (46% of the mean size) in rev-vdW-DF2, 0.50 (55%) in r²SCAN+rVV10, 0.35 (39%) in optB88-vdW and 0.16 (18%) in RPBE. On average rev-vdW-DF2 put the 7 from the gas 0.56 eV (77%) too low, the 5 splittings on the surface 0.29 eV (31%) too low and the 3 recombinations 0.28 eV (22%) too high. In rev-vdW-DF2, 29 differences between them of over 0.2 eV (0.87 on average) were 58% off, and 86% had the right sign. So rev-vdW-DF2 missed our pass mark (0.2 eV and 25%, with differences under 50% off and 85% right in sign). RPBE met it. Trends between faces are barely tested. No measured case had a halogen, a precursor or a large ligand, or was on Mo or a silicide.", "A random 162 steps were searched again on PET-MAD alone, about three times as hard and from another seed. In rev-vdW-DF2 its top was over 0.1 eV lower (about 14% of a typical barrier) in 24, and that much higher in 11. Only 10 of the lower ones were converged saddles that lead to the products, and those were at most 0.5 eV lower.", "As a test of the program alone, VASP made r²SCAN+rVV10 single points on the same structures for 1099 steps of smaller fragments without spin. Its barriers differed from our DFT code's by a mean 0.004 eV (0.6% of their mean size), and by at most 0.03."], "outcome": "The top is a saddle that was converged on DFT's forces, with a negative curvature along its mode. DFT relaxations from its two sides gave the structures before and after it. Those could stop at 0.05 eV/Å, so either may be a shelf and no true minimum.", "top_above_the_reactants_eV": {"rev-vdW-DF2": 0.09, "r²SCAN+rVV10": 0.13, "optB88-vdW": 0.1, "RPBE": 0.08, "range": "0.05 eV, of values near zero (0.04 eV without RPBE)"}, "reaction_energy_eV": {"rev-vdW-DF2": -0.41, "r²SCAN+rVV10": -0.3, "optB88-vdW": -0.42, "RPBE": -0.51, "range": "0.21 eV, 51% of their mean size (0.12 eV without RPBE)", "signs": "agree"}, "rates": {"about": "By transition-state theory, at kT/h over the highest in free energy of the top and the two sides, with no tunnelling, diffusion or count of equivalent paths. Where two fragments meet, a constant is per site, and is to be multiplied by both coverages. The adsorbate's atoms vibrate harmonically on a rigid slab, with imaginary modes and those under 50 cm⁻¹ raised to that, which understates the entropy of what is loosely bound.", "°C": [200, 300, 400], "forward": {"rev-vdW-DF2_zero_point_change_to_the_top_eV": -0.02, "rev-vdW-DF2_prefactor_over_the_top_at_300_°C_per_s": "4.0e+12", "log10_rate_constant_per_s": {"rev-vdW-DF2": [11.7, 11.9, 12.0], "r²SCAN+rVV10": [11.4, 11.6, 11.8], "optB88-vdW": [11.7, 11.9, 12.0], "RPBE": [11.9, 12.0, 12.1], "range": [0.5, 0.4, 0.3], "range_without_RPBE": [0.3, 0.3, 0.2]}}, "backward": {"rev-vdW-DF2_zero_point_change_to_the_top_eV": 0.01, "rev-vdW-DF2_prefactor_over_the_top_at_300_°C_per_s": "3.2e+12", "log10_rate_constant_per_s": {"rev-vdW-DF2": [6.9, 7.9, 8.6], "r²SCAN+rVV10": [7.8, 8.6, 9.2], "optB88-vdW": [6.8, 7.8, 8.6], "RPBE": [6.0, 7.2, 8.0], "range": [1.8, 1.4, 1.2], "range_without_RPBE": [1.0, 0.8, 0.6]}}}, "in_rev-vdW-DF2": {"apart": {"SiHOCH(CH3)2*": "O to 1 Ti; Si to 3 Si and 2 Ti", "CH3CH(CH3)O*": "O to 1 Ti", "SiH*": "Si to 3 Si and 2 Ti; H to 1 Ti"}, "along_the_path": {"before": {"eV_against_the_top_on_the_structures_mesh": -0.09, "parting_O11–Si12_Å": 1.81, "bonded": "O to 1 Ti; Si to 3 Si and 2 Ti"}, "top": {"eV_against_the_top_on_the_structures_mesh": 0.0, "parting_O11–Si12_Å": 2.17, "bonded": "O to 1 Ti; Si to 3 Si and 2 Ti"}, "after": {"eV_against_the_top_on_the_structures_mesh": -0.31, "parting_O11–Si12_Å": 3.12, "bonded": "O to 1 Ti; Si to 3 Si and 2 Ti"}}, "at_the_top": {"bonds_to_the_slab_Å": {"O11–Ti(s)": [1.91], "Si12–Si(s)": [2.35, 2.42, 2.55], "Si12–Ti(s)": [2.78, 2.87]}, "own_bonds_Å": {"C1–C5": 1.52, "C5–C7": 1.52, "C5–O11": 1.44, "O11–Si12": 2.17, "Si12–H13": 1.5}, "bader_charge_e": -0.52, "bader_charges_e": {"C1": 0.02, "C5": 0.49, "C7": 0.02, "O11": -1.19, "Si12": 0.74}, "work_function_eV": {"clean": 4.38, "with_it": 4.0}, "d_band_centre_of_the_bonded_atoms_when_clean_eV": 0.95, "largest_move_of_a_slab_atom_Å": 0.16, "wavenumbers_cm-1": "186i 44 60 71 125 158 233 243 261 286 308 401 418 437 490 746 831 904 915 934 1092 1119 1150 1314 1319 1347 1362 1424 1426 1437 1449 2053 2887 2928 2937 2997 3005 3012 3020", "structure_Å": "C1 0.00 0.00 3.34; H2 -0.86 -0.61 3.02; H3 0.85 -0.26 2.69; H4 0.25 -0.27 4.37; C5 -0.31 1.49 3.24; H6 -1.17 1.73 3.88; C7 0.87 2.37 3.62; H8 1.16 2.18 4.67; H9 1.74 2.14 2.98; H10 0.62 3.43 3.51; O11 -0.70 1.82 1.90; Si12 -2.67 1.33 1.12; H13 -3.07 1.25 2.57; Ti(s) -0.22 2.11 0.08; Si(s) -1.63 0.10 -0.69; Si(s) -4.58 1.37 -0.56; Si(s) -2.89 3.35 -0.05; Ti(s) -3.83 -1.00 -0.08"}}, "run_times": ["a search for a fragment's poses with the learned potential PET-MAD (85 atoms): 676 s on 16 vCPUs (AMD EPYC).", "a search for a step's saddles with the learned potential PET-MAD (85 atoms): 898 s on 16 vCPUs (AMD EPYC).", "rev-vdW-DF2 search for a saddle and its ends in our DFT code, with the learned potential PET-MAD choosing the steps, 2 runs (85 atoms): 275 to 539 s each on 16 vCPUs (AMD EPYC).", "rev-vdW-DF2 relaxation of a slab in our DFT code (72 atoms): 31 s on 16 vCPUs (AMD EPYC).", "rev-vdW-DF2 single point on a slab in our DFT code, with a search for lower electronic states, 3 runs (72 to 85 atoms): 14 to 344 s each on 16 vCPUs (AMD EPYC, Intel Xeon).", "r²SCAN+rVV10 single point on a slab in our DFT code, with a search for lower electronic states, 2 runs (72 to 85 atoms): 104 to 107 s each on 16 vCPUs (AMD EPYC).", "optB88-vdW single point on a slab in our DFT code, with a search for lower electronic states, 2 runs (72 to 85 atoms): 31 to 48 s each on 16 vCPUs (AMD EPYC, Intel Xeon).", "RPBE single point on a slab in our DFT code, with a search for lower electronic states, 2 runs (72 to 85 atoms): 40 to 114 s each on 16 vCPUs (Intel Xeon).", "searches for saddles and their ends with a learned potential, and not DFT (85 atoms): 19 s on one shared H100.", "rev-vdW-DF2 force constants of an adsorbate by finite differences in our DFT code, 3 runs (85 atoms): 386 to 611 s each on 16 vCPUs (AMD EPYC, Intel Xeon)."]}